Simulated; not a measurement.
{"formula": "AgCu2NbSe4", "space_group": "P-42m", "property": "band gap under pressure", "method": {"name": "r²SCAN+rVV10, from cells of slightly less and more volume with the shape and atoms relaxed, at 0 K", "program": "dft", "known_error": "In our tests of r²SCAN on nine mostly stiff crystals without moments, the gap's dE/d ln V was on average 1.0 eV from the measured one and its dE/dP 7 meV per GPa, though a soft crystal's error per GPa can be many times that."}, "notes": ["The remaining notes are on the crystal's structure and ground state.", "r²SCAN+rVV10 puts Cu's and Ag's filled d levels too high, so such a compound's gap is typically 0.6 to 1.1 eV too narrow, and can close."], "caution": "Some of these results are doubtful; see the notes after them.", "structure": {"cell": {"a": 5.649, "c": 6.034}, "sites": [["Ag", "1a", 0, 0, 0], ["Cu", "2f", 0.5, 0, 0.5], ["Nb", "1c", 0, 0, 0.5], ["Se", "4n", 0.2566, 0.2566, 0.274]], "relaxed_in": "r²SCAN+rVV10", "starting_structure": "a calculated one, made by putting other elements into a structure from the Materials Project or the Crystallography Open Database and relaxing it with the learned potential PET-OMat"}, "values": {"gap_slope_with_pressure_meV_per_GPa": -21.2, "gap_slope_with_log_volume_eV": 0.74, "least_direct_gap_slope_with_log_volume_eV": 0.97, "hydrostatic_bulk_modulus_GPa": 35.1}, "ground_state": {"method": "r²SCAN+rVV10", "program": "dft", "energy_above_hull_meV_per_atom": 0, "band_gap_eV": 1.4, "magnetic_order": "none"}, "notes_on_the_results": {"notes": ["With 2% less and more volume (steps of 0.02 in ln V), and the shape and atoms relaxed, the pressure changes by +0.74 and −0.66 GPa, which is a bulk modulus of 35.1 GPa. Each 1% of volume changes a by 0.31% and c by 0.39%.", "The r²SCAN+rVV10 gap changes by −16 meV when squeezed and by +14 meV when stretched, so dE/d ln V is 0.74 eV and dE/dP is −21.2 meV per GPa.", "The least direct gap changes by −20 meV when squeezed and by +18 meV when stretched, so its dE/d ln V is 0.97 eV and its dE/dP is −27.6 meV per GPa.", "A slope of under 1 eV in the volume is within the method's error, so even its sign is unsure."]}, "run_times": {"this_property": ["r²SCAN+rVV10 relaxation in a fixed cell, 5 runs (8 atoms, 192 k-points): from 8 s (1 step) to 16 s (4 steps) on 16 vCPUs (AMD EPYC), summing to 56 s.", "r²SCAN+rVV10 single point with band energies, 3 runs (8 atoms, 48 k-points, bands at 54 k-points): 17 to 25 s each on 4 vCPUs (AMD EPYC), summing to 66 s.", "Together these used 19 vCPU-minutes."]}}